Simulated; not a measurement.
{"formula": "Cs2SbI5", "space_group": "I4mm", "property": "electric field gradients and quadrupole couplings", "method": {"name": "r²SCAN+rVV10", "program": "dft", "known_error": "In our tests on 74 crystals, 83 quadrupole couplings of various elements lay typically 10% from the measured ones, and within 25% four times in five, though small ones can be far off."}, "notes": ["The gradients are for atoms at rest. Vzz is the tensor's principal value of largest size. A coupling is the size of eQVzz/h, for the isotope's tabulated quadrupole moment Q (Stone, IAEA, INDC(NDS)-0833, 2021). A site's number counts its element's sites in the structure's order.", "Spin–orbit coupling is left out, which can move the gradients at and beside Sb and I. In our tests it moved some heavy elements' by next to nothing, and Bi's in Bi₂Se₃ by over half.", "The remaining notes are on the crystal's structure and ground state.", "The gap of a halide in r²SCAN+rVV10 is typically 25 to 35% too narrow, by our tests.", "With spin–orbit coupling a gap in r²SCAN+rVV10 is usually too narrow, so it needn't be nearer the real one than the gap without."], "values": {"sites": {"Cs": {"Vzz_1e21_V_per_m2": 1.83, "asymmetry": 0.54, "isotope": "133Cs", "quadrupole_coupling_size_MHz": 0.152, "highest_NQR_line_MHz": 0.031}, "Sb": {"Vzz_1e21_V_per_m2": -10.3, "asymmetry": 0.0, "isotope": "121Sb", "quadrupole_coupling_size_MHz": 136, "highest_NQR_line_MHz": 40.7}, "I1": {"Vzz_1e21_V_per_m2": 79.6, "asymmetry": 0.0, "Vzz_axis": "along c (towards a neighbouring Sb)", "isotope": "127I", "quadrupole_coupling_size_MHz": 1324, "highest_NQR_line_MHz": 397}, "I2": {"Vzz_1e21_V_per_m2": 36.2, "asymmetry": 0.02, "Vzz_axis": "at right angles to c (towards a neighbouring Sb)", "isotope": "127I", "quadrupole_coupling_size_MHz": 602, "highest_NQR_line_MHz": 181}}}, "structure": {"cell": {"a": 8.641, "c": 10.438}, "sites": [["Cs", "4b", 0, 0.5, 0], ["Sb", "2a", 0, 0, 0.2492], ["I", "2a", 0, 0, 0.9869], ["I", "8c", 0.2474, 0.2474, 0.2494]], "relaxed_in": "r²SCAN+rVV10", "starting_structure": "a calculated one from the Alexandria database"}, "ground_state": {"method": "r²SCAN+rVV10", "program": "dft", "energy_above_hull_meV_per_atom": 43, "magnetic_order": "none"}, "notes_on_the_results": {"notes": ["By Löwdin's projections, I1's p orbital along the axis of Vzz holds 1.34 electrons, and the two across it 1.89 each on average; I2's p orbital along the axis of Vzz holds 1.61 electrons, and the two across it 1.85 each on average. These counts move charge from anions to cations, so they compare only between sites with like neighbours, and to about 0.03 electron. In our tests such counts followed large changes of a gradient, but not always those of about 10%."]}, "run_times": {"this_property": ["r²SCAN+rVV10 single point with electric field gradients (8 atoms, 5×5×5 k-mesh): 29 s on 4 vCPUs (Intel Xeon).", "r²SCAN+rVV10 single point (8 atoms, 5×5×5 k-mesh): 39 s on 4 vCPUs (Intel Xeon).", "Together these used 4.5 vCPU-minutes."]}}